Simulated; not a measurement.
{"formula": "Cs3K2TlF6", "space_group": "C2/m", "property": "refractive index and optical absorption", "method": {"name": "r²SCAN with spin–orbit coupling, by independent particles, with the shift that would give HSE06's gap without the coupling, and without excitons, local fields or phonons", "program": "dft", "known_error": "In our tests it missed 15 measured gaps of compounds of Tl, Pb or Bi by 0.4 eV on average, mostly too low, and eight refractive indices were 4% too high."}, "notes": ["Each transition is smeared by 0.1 eV, which limits how well an onset is placed.", "In our tests on five halides of Tl or Pb, HSE06's gap with the coupling was 0.4 to 1.0 eV narrower than the measured one.", "The remaining notes are on the crystal's structure and ground state.", "Without spin–orbit coupling, the gap in r²SCAN of a halide of Tl or Pb is typically about 10% too narrow.", "With spin–orbit coupling a gap in r²SCAN is usually too narrow, so it needn't be nearer the real one than the gap without."], "structure": {"cell": {"a": 17.597, "b": 4.029, "c": 8.091, "beta": 103.49}, "sites": [["Cs", "2a", 0, 0, 0], ["Cs", "4i", 0.3345, 0, 0.6666], ["K", "4i", 0.3319, 0, 0.1639], ["Tl", "2c", 0, 0, 0.5], ["F", "4i", 0.1639, 0, 0.6044], ["F", "4i", 0.1736, 0, 0.0678], ["F", "4i", 0.4907, 0, 0.2576]], "relaxed_in": "r²SCAN", "starting_structure": "a calculated one from the Alexandria database"}, "values": {"refractive_index_at_long_wavelengths": 1.59, "electronic_permittivity": 2.52, "refractive_index_at_589_nm": 1.61, "birefringence_at_long_wavelengths": 0.006, "birefringence_at_589_nm": 0.007, "abbe_number": 41, "onset_of_direct_absorption_at_1_per_μm_eV": 5.23, "onset_above_band_gap_eV": 0.16, "onset_of_direct_absorption_at_10_per_μm_eV": 5.34, "direct_absorption_at_589_nm_per_μm": 0, "efficiency_of_an_ideal_solar_cell_0.5_μm_thick_by_direct_absorption_percent": 0.0}, "ground_state": {"method": "r²SCAN", "program": "dft", "energy_above_hull_meV_per_atom": 32, "magnetic_order": "none"}, "notes_on_the_results": {"notes": ["Every transition is moved up by 0.80 eV, which without the coupling would make the least direct gap 5.60 eV, as in HSE06. The coupling narrows r²SCAN's least direct gap by 0.37 eV, to 4.43 eV, which the shift makes 5.23 eV. It narrows r²SCAN's band gap by 0.24 eV, and the same change turns the 5.31 eV in HSE06 into 5.08 eV.", "The polarisations' onsets lie close together: their spread, from where one reaches 1 per μm to where all do, is 0.03 eV.", "Up to 12 eV, the mean ε₂, smoothed by 0.1 eV, has peaks of 1.3 at 5.7 eV, 1.8 at 7.2 eV, 1.0 at 8.0 eV and 1.4 at 9.4 eV.", "Without the coupling, by the same functional and shift, absorption would reach 1 per μm at 5.60 eV, which is 0.29 eV above its band gap of 5.31 eV; the spread between polarisations would be 0.11 eV; the index at 589 nm would be 1.60; the Abbe number would be 44.4; a film's efficiency would be 0.0%."]}, "run_times": {"this_property": ["r²SCAN single point (12 atoms, 36 k-points): 11 s on 4 vCPUs (Intel Xeon).", "HSE06 single point with band energies (12 atoms, 30 k-points, bands at 7 k-points): 20 s on 16 vCPUs (Intel Xeon).", "r²SCAN+SOC single point with band energies (12 atoms, 36 k-points, with a search for the band edges over many further k-points): 15 s on 16 vCPUs (Intel Xeon).", "r²SCAN+SOC single point with independent-particle optics (12 atoms, 80 k-points, 2,160-point k-mesh for the optics, 204 bands): 16 min on 16 vCPUs (Intel Xeon).", "r²SCAN single point with independent-particle optics (12 atoms, 80 k-points, 2,160-point k-mesh for the optics, 102 bands): 52 s on 16 vCPUs (AMD EPYC).", "r²SCAN single point with independent-particle optics (12 atoms, 80 k-points, 102 bands, k·p interpolation between the k-points): 68 s on 4 vCPUs (Intel Xeon).", "Together these used 4.7 vCPU-hours."]}}